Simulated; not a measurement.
{"formula": "Ca2Ir3PtGa4", "space_group": "P-4m2", "property": "optical response and colour of a metal", "method": {"name": "r²SCAN", "program": "dft", "known_error": "In our tests on 21 metals, its reflectance near 633 nm missed the measured one by 4 percentage points in the median, but by 19 to 28 in copper, TiN and AuAl₂, and in an earlier test by 38 in VN."}, "notes": ["The spectrum is that of independent particles, without local fields or spin–orbit coupling. The free electrons' damping isn't calculated, but taken as 0.1 eV. The transitions between bands are smeared by 0.1 eV, and their lifetimes, which would smooth peaks and dips, are left out.", "A reflectance is a flat surface's at normal incidence, and the colour is that of its mirror reflection in daylight. They and ε are means over polarisations. The film is free-standing and has that mean ε, and the sunlight is AM1.5G. The sphere is far smaller than the wavelength, and a value for a range is a mean over photon energy.", "The lowest plasmon is taken as the first energy at which ε₁ rises through zero with an ε₂ under 2, or under 5 if that zero is sharp. The strongest peak of energy loss can lie far higher. Over 8 eV ε₁ often grazes zero, so the plasmon can be many eV wide, and another zero could have counted. Its energy hasn't been tested against measurement."], "values": {"unscreened_plasma_energy_of_free_electrons_eV": 4.18, "least_unscreened_plasma_energy_over_polarisations_eV": 3.27, "polarisation_of_plasmon_and_onset": "across c", "lowest_plasmon_eV": 14.04, "interband_onset_eV": null, "reflectance_percent": {"450 nm": 56, "550 nm": 60, "633 nm": 60, "650 nm": 61}, "permittivity_at_633_nm": {"ε1": -4.7, "ε2": 22}, "interband_ε2": {"0.5 eV": 44, "0.75 eV": 49, "1 eV": 41, "1.25 eV": 28, "1.5 eV": 26, "2 eV": 22, "3 eV": 11, "5 eV": 5.0}, "plasmonic_quality_−ε1/ε2_at_633_nm": 0.21, "colour_CIELAB": {"L*": 82, "a*": -1, "b*": 3, "C*": 3}, "sunlight_absorbed_by_an_opaque_piece_percent": 38, "daylight_through_a_10_nm_film_percent": 22, "width_of_hyperbolic_range_eV": 0.0, "absorption_of_a_small_sphere_in_water_um2_per_um3": {"400 to 700 nm": 17, "700 to 1350 nm": 4.9}, "mean_interband_ε2_from_800_to_2500_nm": 38}, "structure": {"cell": {"a": 4.201, "c": 10.316}, "sites": [["Ca", "2g", 0, 0.5, 0.2467], ["Ir", "1a", 0, 0, 0], ["Ir", "2g", 0, 0.5, 0.6313], ["Pt", "1b", 0.5, 0.5, 0], ["Ga", "1c", 0.5, 0.5, 0.5], ["Ga", "1d", 0, 0, 0.5], ["Ga", "2g", 0, 0.5, 0.869]], "relaxed_in": "r²SCAN", "starting_structure": "a calculated one from the Alexandria database"}, "ground_state": {"method": "r²SCAN", "program": "dft", "energy_above_hull_meV_per_atom": 3, "magnetic_order": "none"}, "notes_on_the_results": {"notes": ["The free electrons' plasma energy is 4.18 eV (4.6 across c and 3.3 along c). The plasmon is given for light polarised across c, where the crystal conducts best. That polarisation's ε₁ first rises through zero at 1.27 eV, but with an ε₂ of 24 that is too damped to count as a plasmon. The lowest zero that is sharp, or has little loss, is the plasmon at 14.04 eV.", "For light polarised across c, the ε₂ of the transitions between bands is already over 1 at 0.3 eV, the lowest energy that is looked at, so no onset is given. A clear window, in which it stays under 1 just above the plasmon, is looked for only where the plasmon lies under 5 eV.", "At 633 nm, depending on the polarisation, it reflects 59% across c and 62% along c, a contrast of 3 points.", "The absorption of a small sphere of it in water has no strong, clear peak between 0.5 and 5 eV, but rises to 73 μm² per μm³ by 5 eV. The sphere's plasmon needs ε₁ near −3.5 and a small ε₂.", "From 0.36 eV to 0.92 eV, ε₁ is negative for one polarisation and positive for another, and that is the widest of several such stretches. But to count as hyperbolic it has to be larger in size than ε₂ in both, and no such range is 0.05 eV wide. Within that stretch it comes nearest at 0.52 eV, where ε is −45 + 50i across c and 29 + 71i along c."]}, "run_times": {"this_property": ["r²SCAN single point with independent-particle optics (10 atoms, 300 k-points, 75-point k-mesh for the optics, 158 bands, k·p interpolation between the k-points): 99 s on 4 vCPUs (AMD EPYC)."]}}